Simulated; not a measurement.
{"formula": "Sr2AlNbO6", "space_group": "Fm-3m", "property": "the electronic and static permittivities, Born charges and optical vibrations at Γ", "method": {"name": "the dielectric response, starting from the crystal as relaxed in PBE", "program": "our DFT code", "run_in": "PBE", "as_run": ["Our DFT code calculated the response to a field and the vibrations at Γ by perturbation theory in PBE, for the relaxed crystal."], "by_quantity": ["birefringence: PBE, of the electrons alone, at long wavelengths; in size", "refractive index: PBE, of the electrons alone, at long wavelengths"], "in_general": "Perturbation theory gives the electronic permittivity and, except in most magnets, the Born charges. Where it can't take the ground state's functional, another stands in. Harmonic vibrations give the ions' part. Against measurements, r²SCAN's electronic permittivity was typically 5% off (HSE06's 2%), at worst 31% high or 66% low, and the top frequency 3%. Across 120 crystals, r²SCAN's static permittivity was typically 4% off below 20, and 21% above. Our DFT code gives the electrons' response and force constants. A repeat uses VASP. Our own scripts take slopes where runs give only forces or Berry phases, impose symmetry and sum rules, find the modes, and apply Gonze and Lee's formulas."}, "notes": ["Our DFT code calculated the response to a field and the vibrations at Γ by perturbation theory in PBE, for the relaxed crystal."], "caution": "Some of these results are doubtful; see the notes after them.", "values": {"electronic_permittivity": 4.59, "static_permittivity": 31.1, "refractive_index": 2.142, "birefringence": 0, "lowest_optical_vibration_at_Γ_in_cm⁻¹": -29, "highest_vibration_at_Γ_without_the_longitudinal_shift_in_cm⁻¹": 810, "highest_vibration_at_Γ_with_the_longitudinal_shift_in_cm⁻¹": 810}, "structure": {"cell": {"a": 7.849}, "sites": [["Sr", "8c", 0.25, 0.25, 0.25], ["Al", "4a", 0, 0, 0], ["Nb", "4b", 0.5, 0.5, 0.5], ["O", "24e", 0.2459, 0, 0]], "relaxed_in": "PBE", "starting_structure": "a calculated one from the Materials Cloud three-dimensional crystals database, as copied in the data set Massive Atomic Diversity"}, "notes_on_the_results": {"notes": ["Electronic permittivity ε∞, with the ions held: 4.59. Well below the gap and above the vibrations, the mean gives a refractive index of 2.142.", "Born charges in e, as means over directions: Sr +2.58, Al +4.16, Nb +6.22, O −2.59 (principal values −3.92, −1.93 and −1.93).", "Static permittivity, with the ions free and the cell held: 31.1. Of the 26.5 that the ions add to the mean, 13.9 comes from the vibration at 134 cm⁻¹ (kinetic energy 54% Sr, 32% O and 12% Nb) and 10.8 from that at 290 cm⁻¹ (46% O and 44% Nb). No mean frequency of the polar vibrations is given, since the lowest vibration came out imaginary.", "Optical vibrations at Γ, without the longitudinal shift, in cm⁻¹: 29i (×3), 130 (×3), 134* (×3), 267 (×3), 290* (×3), 416* (×3), 440 (×3), 519 (×2), 605* (×3), 810. Those marked * are infrared-active. The lowest one's kinetic energy is 100% O, and the highest one's 100% O. With the field that a long polar wave brings, the polar vibrations reach 745 cm⁻¹ at most, so the highest frequency is still the 810 of one that isn't polar.", "The lowest frequency is too near zero to tell whether the crystal would distort, since for such a vibration a real one under 32 cm⁻¹ can't be told from an imaginary one."], "on_the_method": {"caveats": ["No mean frequency of the polar vibrations is given, since the lowest vibration came out imaginary.", "The lowest frequency is too near zero to tell whether the crystal would distort, since for such a vibration a real one under 32 cm⁻¹ can't be told from an imaginary one."]}}, "run_times": {"this_calculation": ["Our DFT code, PBE DFPT Γ-point phonons, permittivity and Born charges with their ground state (10 atoms, 4×4×4 k-mesh, 4×4×4 k-mesh for the field's response in a reduced basis, 8×8×8 k-mesh for the sum of the electric susceptibility): 30 s on 4 vCPUs (AMD EPYC)."]}}